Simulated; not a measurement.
{"formula": "Lu2O3", "space_group": "Ia-3", "property": "point defect", "of": {"defect": "interstitial Lu"}, "method": {"name": "r²SCAN supercell at one k-point, searched from several starting structures in PBEsol, corrected for its size, and set against HSE06's band edges, with the energies of the states that are stable or nearly so from a larger supercell of 160 atoms", "program": "VASP 6.6.1, with our DFT code for the band edges and the permittivity, and pydefect 0.10.1 for the correction", "known_error": "This sort of defect wasn't checked systematically, but donors' levels deeper than 0.1 eV were 0.4 eV from measured ones on average, and anion vacancies' 0.6 eV; formation energies were 0.5 eV off for Schottky and Frenkel pairs, nearly all in halides, and a like calculation of neutral oxygen vacancies was 0.8 eV off; those tests had no larger supercell."}, "notes": ["Charges from +3 to +1 were calculated, in a supercell of 80 atoms whose images lie 10.4 Å apart. There, at one mean-value k-point, away from Γ, VASP relaxed twelve defect structures with PBEsol, and then, with r²SCAN, the best at each charge that the defect held. A relaxation stops, often at its first step in the second functional, once it is predicted to gain under 4 meV more in the first or 8 meV in the second, and that gain is counted. One that runs out of steps may have up to 50 meV left. The size correction (after Kumagai and Oba) uses a static permittivity of 12.6.", "The remaining notes are on the crystal's structure and ground state.", "The gap in r²SCAN is typically 20 to 30% too narrow, by our tests."], "caution": "Some of these results are doubtful; see the notes after them.", "structure": {"cell": {"a": 10.359}, "sites": [["Lu", "8a", 0, 0, 0], ["Lu", "24d", 0.2831, 0, 0.25], ["O", "48e", 0.0975, 0.1417, 0.6299]], "relaxed_in": "r²SCAN", "starting_structure": "a calculated one from the Materials Project"}, "values": {"host_band_gap_eV": 5.36, "stable_charges": [3, 2, 1, 0], "further_charges_may_be_stable": true, "transition_levels": [{"charges": "+3/+2", "above_valence_band_eV": 3.8, "below_conduction_band_eV": 1.56}, {"charges": "+2/+1", "above_valence_band_eV": 4.42, "below_conduction_band_eV": 0.94}, {"charges": "+1/0", "above_valence_band_eV": 5.32, "below_conduction_band_eV": 0.04, "kind": "shallow donor"}], "formation_energy_with_fermi_level_at_valence_band_top_eV": {"+3": -7.75, "+2": -3.95, "+1": 0.47, "0": 5.79}, "formation_energy_with_fermi_level_in_mid_gap_eV": 0.29, "growth_for_these_energies": {"favours_the_defect": "most", "chemical_potentials_from_elements_at_0_K_eV": {"Lu": 0.0}, "in_equilibrium_with": ["elemental Lu"]}, "opposite_growth": {"chemical_potentials_from_elements_at_0_K_eV": {"Lu": -8.0}, "in_equilibrium_with": ["O₂ gas at 1000 K and 1 bar"], "adds_to_formation_energy_eV": 8.0}, "unpaired_electrons": {"+3": 0, "+2": 1, "+1": 0}, "capture_of_a_carrier": {"charge_before": 2, "captures": "hole", "zero_phonon_line_eV": 3.8, "relaxation_energy_eV": 0.97, "mean_phonon_energy_meV": 48, "huang_rhys_factor": 20.2, "classical_barrier_to_nonradiative_capture_eV": 2.07, "emission_peak_if_radiative_eV": 2.83, "emission_width_at_300_K_eV": 0.59}}, "ground_state": {"method": "r²SCAN", "program": "our DFT code", "energy_above_hull_meV_per_atom": 0, "magnetic_order": "none"}, "notes_on_the_results": {"notes": ["Aligned by the mean electrostatic potential, HSE06's valence-band top lies 0.98 eV below r²SCAN's, and its conduction-band bottom 0.27 eV above r²SCAN's, whose gap is 4.10 eV with the supercell's settings. Unless it is said below, a deep level stays put while those edges move, so its depth changes by that edge's shift.", "With r²SCAN, VASP also relaxed the states that are stable or nearly so in a larger supercell, of 160 atoms whose images lie 14.6 Å apart, and corrected them likewise. That changed their energies by −0.01 eV at +3, +0.02 eV at +2 and +0.06 eV at +1. The results include those changes, while the structures, the relaxation that follows a capture and any other state's energy are the first cell's. Counting from the valence-band top, the first cell alone gave (+3/+2) at 3.76 eV; (+2/+1) at 4.38 eV; (+1/0) shallow, about 0.038 eV from the conduction-band bottom by a hydrogen-like model.", "The level (+1/0) is shallow: no supercell had that charge, and a hydrogen-like model with a calculated band mass of 0.44 free-electron masses binds it by roughly 0.038 eV.", "At a charge of +3, it has 6 O at 2.16 to 2.27 Å. At a charge of +2, with one unpaired electron and 51% of the atoms' spin on one Lu, it has 6 O at 2.17 to 2.35 Å, and one Lu atom has moved 0.8 Å away from it. At a charge of +1, it has 6 O at 2.18 to 2.39 Å, and one Lu atom has moved 0.9 Å away from it.", "At a charge of +2 the defect can capture a hole from the valence-band top, which frees 3.80 eV. The atoms then move, by 3.8 amu^½ Å in mass-weighted distance, and give 0.97 eV to phonons, so the emission peaks at 2.83 eV. Of that relaxation, 0.22 eV is the correction for the cell's size, mostly for the ions' polarisation beyond it. The motion and its forces are only those within the cell. By the forces that set off that motion, the phonons' mean energy is 48 meV, and so the Huang–Rhys factor is 20. That makes the band 0.51 eV wide at half its height in the cold, and 0.59 eV at 300 K. The two states' parabolas cross 2.1 eV up, which is the classical barrier to capture without light. Any error in HSE06's gap passes into these energies. Stiff modes rule the phonons' mean energy, so the Huang–Rhys factor is a lower bound. In our tests in GaN, this method's emission peaks were 0.15 to 0.9 eV too low.", "No run was made at a charge of 0, so a deeper state there isn't ruled out. No run was made at a negative charge, since the search stops where PBEsol shows no level of the defect's own for more electrons, so such a state isn't ruled out. No search was made for a distortion that traps its electron on the host's atoms, and one so light is taken to stay free.", "O₂ is taken as no richer than at 1000 K and 1 bar, and all else is at 0 K. With the Fermi level less than 2.58 eV above the valence-band top its energy is below zero, so it would form until it had pushed the Fermi level back.", "The size correction reaches 1.6 eV in the first supercell, so the energy at a charge of +3 is less sure. Each charge's spin was chosen at a k-point that splits degenerate levels, and in PBEsol unless another came close there, so a higher one may be the true one. Only its likeliest places were calculated, so a lower one may have been missed. Only the nearest neighbours are listed, so longer bonds may be left out. HSE06 often makes so wide a gap too narrow, by a few tenths of an eV or, in the widest, by over 2 eV, so levels may lie further from one edge or both than is given, and one just inside the true gap may be missed. The edges' error also passes into the formation energies of charged states, and of those with a shallow or localised carrier.", "The remaining notes are on the crystal's structure and ground state.", "Only estimates put some other structures of this formula higher, so one may still be lower. They rest partly on a stored DFT result in our DFT code's r²SCAN+rVV10, shifted by a fit to the scale of our DFT code's r²SCAN, and partly on a structure that a learned potential relaxed, and DFT didn't."]}, "run_times": {"this_property": ["Our DFT code, r²SCAN single point (40 atoms, 3×3×3 k-mesh): 17 s on 4 vCPUs (AMD EPYC).", "Our DFT code, HSE06 single point with band energies (40 atoms, 3×3×3 k-mesh, bands at 3 k-points): 3.6 min on 32 vCPUs (AMD EPYC).", "Our DFT code, r²SCAN single point with band energies (40 atoms, 32 k-points, bands at 4 k-points): 18 s on 4 vCPUs (AMD EPYC).", "Our DFT code, r²SCAN DFPT Γ-point phonons, permittivity and Born charges with their ground state (40 atoms, 3×3×3 k-mesh, further k-points of its own for the field's response): 3.4 min on 16 vCPUs (AMD EPYC).", "pydefect, finite-size charge corrections, 21 runs: 2 to 3 s each on 4 vCPUs, summing to 49 s.", "Its runs, timed or not, include those on the perfect crystal, and any on an element, but not those behind its hull of competing phases."]}}